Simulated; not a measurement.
{"formula": "FeSiO3", "space_group": "Pbca", "property": "a calculation that gave no result", "of": "relaxed structure and ground state", "method": {"name": "rVV10", "program": "VASP 6.6.1", "in_general": "The crystal is relaxed with density functional theory in VASP, a plane-wave PAW code, using rVV10, a nonlocal van der Waals functional, with spin. DFT starts from a learned potential's guess (PET-MAD or PET-OMat) where that lies near the starting structure, and from the starting structure too where the guess goes far. A few collinear magnetic orders are tried wherever a moment survives, and the relaxation keeps the starting symmetry unless such an order lowers it. All this is at 0 K, for perfectly ordered crystals, without zero-point energy, spin–orbit coupling or a Hubbard U. VASP gives the energies, forces and stresses, and our own optimiser moves the atoms and the cell, with the stress corrected for the finite cutoff."}, "notes": ["Its times may leave out other runs that it had begun."], "structure": {"relaxed_in": null, "starting_structure": "a measured one from the Crystallography Open Database", "before_relaxation": {"space_group": "Pbca", "cell": {"a": 5.239, "b": 18.417, "c": 9.073}, "sites": [["Fe", "8c", 0.1259, 0.1242, 0.1539], ["Fe", "8c", 0.1338, 0.1223, 0.5145], ["Si", "8c", 0.0486, 0.7276, 0.661], ["Si", "8c", 0.211, 0.0268, 0.8346], ["O", "8c", 0.039, 0.6847, 0.166], ["O", "8c", 0.06, 0.6881, 0.5039], ["O", "8c", 0.084, 0.5523, 0.7027], ["O", "8c", 0.182, 0.1977, 0.736], ["O", "8c", 0.193, 0.567, 0.9804], ["O", "8c", 0.215, 0.5611, 0.3374]]}}, "notes_on_the_results": {"notes": ["It was stopped before it finished."]}, "run_times": {"this_calculation": ["The learned potential PET-OMat, first guess at the structure, which DFT may not use (80 atoms): 17 s on 4 vCPUs (AMD EPYC).", "VASP, rVV10 single point (80 atoms, 6 k-points, spin-polarised, light settings): 21 min on 32 vCPUs (Intel Xeon).", "The learned potential PET-OMat, finite-difference Hessian to precondition DFT's relaxation (80 atoms): 34 s on 4 vCPUs (AMD EPYC).", "VASP, rVV10 relaxation, unfinished (80 atoms, 12 k-points, spin-polarised): 10 h on 32 vCPUs (AMD EPYC).", "Together these used 331 vCPU-hours."]}}